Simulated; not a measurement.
{"formula": "Nd2O2(CN2)", "space_group": "P-3m1", "property": "Seebeck coefficient against doping and temperature", "of": {"carriers": "electrons"}, "method": {"name": "Boltzmann equation at a constant relaxation time, on r²SCAN's bands with spin–orbit coupling", "program": "VASP 6.6.1 and BoltzTraP2 26.3.1", "known_error": "In our only tests with gaps over 1 eV in r²SCAN, on three oxides and TiCoSb, whose gaps reach 2.2 eV, it fell short of all 14 measured coefficients, typically by a third. Our checks add no k-points between the lines that a note describes, so a value can occasionally be off by several times what they show, above all where many bands cross near an edge, as in a supercell."}, "notes": ["The bands are VASP's, with its own PAW files, since our DFT code can't give spin–orbit coupling with the PAW files that we made to hold 4f in the core. So their gap without the coupling can differ from the ground state's.", "Each mass is that of one parabolic band with as many electrons and the same conductivity or Seebeck coefficient.", "The values without an axis are for grains of all orientations side by side.", "While one sign of carrier conducts, the coefficient depends on how the relaxation time changes with energy, and not on its length. The second set of values has scattering in proportion to the density of states, which in doped crystals missed measurements by more, nearly always falling short, and sometimes had the wrong sign.", "The highest power factor is sought among the dopings of 10¹⁷ to 10²¹ per cm³ that give the coefficient the carriers' own sign, and leave the Fermi level within 0.5 eV of the gap.", "Doping only moves the Fermi level in the static crystal's bands, which is crude at 10²¹ per cm³. Phonon drag and polarons are left out, and whether the crystal can be so doped or so heated isn't calculated.", "The remaining notes are on the crystal's structure and ground state.", "Nd is calculated as trivalent, with its 4f electrons held in the core, so their moment and levels are left out. Its PAW file is pslibrary's, regenerated with an added f projector that was set by agreement with VASP.", "The gap in r²SCAN is usually too narrow, but the 4f levels that are left out, above all Pr's and Tb's, can really lie inside a wide gap, and make the real one narrower still."], "structure": {"cell": {"a": 3.904, "c": 8.341}, "sites": [["Nd", "2d", "1/3", "2/3", 0.3193], ["C", "1a", 0, 0, 0], ["O", "2d", "1/3", "2/3", 0.6034], ["N", "2c", 0, 0, 0.1473]], "relaxed_in": "r²SCAN", "starting_structure": "a calculated one from the Materials Project"}, "values": {"net_doping_per_cm3": [1e+18, 1e+19, 1e+20, 1e+21], "seebeck_coefficient_microvolt_per_K": {"300 K": [-619, -421, -230, -73], "600 K": [-703, -504, -308, -123], "900 K": [-745, -546, -349, -156]}, "seebeck_coefficient_with_scattering_by_density_of_states_microvolt_per_K": {"300 K": [-552, -356, -177, -54], "600 K": [-656, -459, -265, -95], "900 K": [-705, -507, -310, -123]}, "seebeck_coefficient_by_axis_microvolt_per_K": {"a": {"300 K": [-623, -426, -234, -75], "600 K": [-706, -508, -311, -125], "900 K": [-746, -548, -350, -157]}, "c": {"300 K": [-579, -381, -190, -37], "600 K": [-656, -458, -262, -86], "900 K": [-714, -516, -320, -147]}}, "conductivity_over_relaxation_time_1e18_per_ohm_m_s": {"300 K": [0.025, 0.25, 2.5, 22], "600 K": [0.023, 0.23, 2.2, 20], "900 K": [0.02, 0.2, 2.0, 18]}, "conductivity_over_relaxation_time_by_axis_1e18_per_ohm_m_s": {"a": {"300 K": [0.034, 0.34, 3.4, 31], "600 K": [0.031, 0.31, 3.1, 29], "900 K": [0.028, 0.28, 2.8, 26]}, "c": {"300 K": [0.0077, 0.076, 0.68, 3.5], "600 K": [0.0048, 0.047, 0.45, 2.9], "900 K": [0.0035, 0.035, 0.34, 2.6]}}, "fermi_level_above_the_conduction_band_bottom_eV": {"300 K": [-0.12, -0.05, 0.01, 0.13], "600 K": [-0.29, -0.17, -0.05, 0.11], "900 K": [-0.49, -0.31, -0.13, 0.08]}, "conductivity_mass_in_electron_masses": {"300 K": [1.1, 1.1, 1.1, 1.3], "600 K": [1.2, 1.2, 1.3, 1.4], "900 K": [1.4, 1.4, 1.4, 1.5]}, "seebeck_mass_in_electron_masses": {"300 K": [2.6, 2.6, 2.7, 2.5], "600 K": [2.5, 2.5, 2.5, 2.3], "900 K": [2.3, 2.3, 2.3, 2.2]}, "highest_power_factor_over_relaxation_time_1e10_W_per_m_K2_s": {"300 K": 16, "600 K": 33, "900 K": 45}, "doping_at_that_power_factor_per_cm3": {"300 K": 3e+20, "600 K": 6e+20, "900 K": 8e+20}, "seebeck_coefficient_at_that_power_factor_microvolt_per_K": {"300 K": -148, "600 K": -164, "900 K": -175}, "gap_of_these_bands_eV": 4.11}, "ground_state": {"method": "r²SCAN", "program": "our DFT code", "energy_above_hull_meV_per_atom": 0, "magnetic_order_without_4f_moments": "none"}, "notes_on_the_results": {"notes": ["The bands have a gap of 4.11 eV, against a gap of 4.14 eV without spin–orbit coupling. The 4f electrons of Nd are held in the core. That leaves out their moments, which would scatter the carriers, and their levels, which may lie in the gap and trap them.", "Within 0.3 eV of their bottom, the conduction bands have minima at Γ (one valley) and at K (2 valleys, 0.01 eV higher). Valleys with a barrier of under 15 meV between them count as one. Where two bands cross, the interpolation can make the crossing look like a valley.", "The sums count the calculated bands' states within 1.2 eV of the band edges, with BoltzTraP2's limit on the Fermi function's argument (fd._FD_XMAX) set to 60. For the second set, our script finds the mean squared velocity at each energy in bins of 0.005 meV, on up to eight randomly shifted k-meshes.", "BoltzTraP2 interpolated the bands from 1,214 k-points that symmetry leaves distinct, and misses further points near the edges by about 1 meV. The crystal's lattice planes lie up to 8.3 Å apart, so each k-point near a band edge was put on a line of 16 across the zone, at right angles to those planes. As a check, the sums were repeated with lines of half as many, and with a Fourier series that is smoother from one line to the next, each time with other random shifts. That changes the given tables of Seebeck coefficients and conductivities by 1% or less, with a coefficient's size taken as at least 86 μV/K and at most 500.", "The remaining notes are on the crystal's structure and ground state.", "An estimate puts this formula's other structure higher. It rests on a stored DFT result in VASP's r²SCAN, shifted by a fit to the scale of our DFT code's r²SCAN. Only the shift depends on a structure that a learned potential relaxed."]}, "run_times": {"this_property": ["VASP, r²SCAN single point, 2 runs (7 atoms): 37 s (75 k-points, light settings) and 54 s (243 k-points) on 4 vCPUs (Intel Xeon).", "VASP, r²SCAN single point with band energies (7 atoms, 108 k-points, bands at 80 k-points): 1.9 min on 4 vCPUs (Intel Xeon).", "VASP, r²SCAN+SOC single point with band energies, 7 runs (7 atoms, 108 k-points): from 4.6 min (bands at 54 k-points) to 13 min (bands at 209 k-points) on 16 vCPUs, summing to 71 min.", "BoltzTraP2, band interpolation and Boltzmann transport, 3 runs (7 atoms, 14 bands): from 38 s to 46 s (both of those: 1,214 irreducible k-points) on 4 vCPUs (AMD EPYC), summing to 2.1 min.", "BoltzTraP2, band interpolation and search for valleys (7 atoms, 14 bands, 175 irreducible k-points): 3 s on 4 vCPUs (AMD EPYC).", "Together these used 19 vCPU-hours."]}}